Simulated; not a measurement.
{"formula": "C8H6AgN3O2", "space_group": "P2_1/c", "property": "band gap under pressure", "method": {"name": "r²SCAN+rVV10, from cells of slightly less and more volume with the shape and atoms relaxed, at 0 K", "program": "dft", "known_error": "In our tests of r²SCAN on nine mostly stiff crystals without moments, the gap's dE/d ln V was on average 1.0 eV from the measured one and its dE/dP 7 meV per GPa, though a soft crystal's error per GPa can be many times that."}, "notes": ["Its molecules, chains or layers are only weakly bound to one another, so the modulus, and any slope per GPa, is rough.", "The remaining notes are on the crystal's structure and ground state.", "r²SCAN+rVV10 puts Cu's and Ag's filled d levels too high, so such a compound's gap is typically 0.6 to 1.1 eV too narrow, and can close."], "caution": "Some of these results are doubtful; see the notes after them.", "structure": {"cell": {"a": 13.691, "b": 4.366, "c": 16.233, "beta": 124}, "sites": [["Ag", "4e", 0.1277, 0.1883, 0.3435], ["C", "4e", 0.1202, 0.6325, 0.1212], ["C", "4e", 0.1584, 0.6595, 0.7103], ["C", "4e", 0.2764, 0.6544, 0.0842], ["C", "4e", 0.2821, 0.674, 0.514], ["C", "4e", 0.3675, 0.0372, 0.6531], ["C", "4e", 0.3816, 0.683, 0.5103], ["C", "4e", 0.4663, 0.0381, 0.6501], ["C", "4e", 0.4738, 0.6371, 0.0808], ["O", "4e", 0.0966, 0.6936, 0.7464], ["O", "4e", 0.2414, 0.0207, 0.2408], ["N", "4e", 0.1129, 0.5721, 0.492], ["N", "4e", 0.1692, 0.7249, 0.0661], ["N", "4e", 0.1794, 0.5113, 0.4597], ["H", "4e", 0.0247, 0.6393, 0.0713], ["H", "4e", 0.1491, 0.101, 0.648], ["H", "4e", 0.3605, 0.1751, 0.7051], ["H", "4e", 0.3851, 0.5528, 0.4551], ["H", "4e", 0.445, 0.1244, 0.4157], ["H", "4e", 0.4584, 0.6764, 0.7974]], "relaxed_in": "r²SCAN+rVV10", "starting_structure": "a measured one from the Crystallography Open Database"}, "values": {"gap_slope_with_pressure_meV_per_GPa": -43.2, "gap_slope_with_log_volume_eV": 0.66, "least_direct_gap_slope_with_log_volume_eV": 0.66, "hydrostatic_bulk_modulus_GPa": 15.4}, "ground_state": {"method": "r²SCAN+rVV10", "program": "dft", "energy_above_hull_meV_per_atom": 289, "band_gap_eV": 2.51, "magnetic_order": "none"}, "notes_on_the_results": {"notes": ["With 2% less and more volume (steps of 0.02 in ln V), and the shape and atoms relaxed, the pressure changes by +0.32 and −0.29 GPa, which is a bulk modulus of 15.4 GPa. Each 1% of volume changes a by 0.23%, b by 1.10% and c by −0.21%, and the angles too.", "The r²SCAN+rVV10 gap changes by −11 meV when squeezed and by +15 meV when stretched, so dE/d ln V is 0.66 eV and dE/dP is −43.2 meV per GPa.", "The gap stays direct, so the least direct gap has nearly the same slope.", "A slope of under 1 eV in the volume is within the method's error, so even its sign is unsure.", "The remaining notes are on the crystal's structure and ground state.", "Its volume ends 6% smaller than in the measured structure from which it began. The calculation leaves out thermal and zero-point expansion."]}, "run_times": {"this_property": ["r²SCAN+rVV10 relaxation in a fixed cell, 9 runs (80 atoms, 56 k-points): from 18 s (1 step) to 1.8 min (7 steps) on 16 vCPUs, summing to 9.9 min.", "r²SCAN+rVV10 single point with band energies, 3 runs (80 atoms, bands at 23 k-points): from 13 s (15 k-points) to 15 s (18 k-points) on 16 vCPUs (AMD EPYC), summing to 43 s.", "Together these used 2.8 vCPU-hours."]}}